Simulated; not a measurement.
{"material": "amorphous SiO₂/largely crystalline HfO₂ with an oxide layer of 50% Mo and 50% Ta", "family": "dipole layers between amorphous silica and largely crystalline hafnia", "design": {"dopant": "Mo", "codopant": "Ta", "share": 50}, "added_cations_1e14_per_cm2": {"Mo": 3.63, "Ta": 3.63}, "method": "Learned potentials made this structure. NEP89 quenched the two films, and PET-MAD relaxed them, and then, with every mass set to 25 u, melted the middle of the stack at 5000 K, held it at 3200 K for 4.5 ps, cooled it to 1400 K in 9 ps and then to 100 K, and relaxed it. r²SCAN at 500 eV (PAW, Γ point, dipole correction) then relaxed it for up to 12 steps, towards 0.12 eV/Å. Atoms tagged 0 stayed where the potentials put them, and those tagged 2 moved as one body. The undoped stacks' and crystalline oxides' values were calculated beforehand in the DFT code, with the same PAW files. A threshold shift is the vacuum step of a blank, which is the same stack with a layer of HfO₂, less this stack's.", "check_against_measurements": "This method missed its check: for six elements, differences between mean shifts were 0.32 V off, where 0.25 was allowed and predicting no change gives 0.44. That supports a large change's direction, and not its size. The other quantities are unchecked. No measured shift was compared for Mo.", "limits": "There is no silicon channel, gate metal or fixed charge, and the layer was put at the interface by hand. The potentials have no explicit long-range electrostatics. PET-MAD's energies favour large dipoles more than r²SCAN's do, so it probably exaggerates differences between layers. The slab's free faces can set its gap. The melt's height is fixed by an assumed volume for each oxide, which the added thickness mostly repeats.", "note": "This is one small glass. Its step scatters from glass to glass by 0.6 to 1.2 V, depending on the layer, so only the mean of many is a prediction. A state's shares are as the DFT code divides it among the atoms, and another division would give other shares.", "zero_of_the_shifts": "The blank only adds HfO₂ to HfO₂, which should shift nothing, yet its vacuum step lies 0.26 ± 0.05 V from that of the stack with no layer, for an unknown cause. So the zero of these shifts is unsure by about that much, and those from the blank were mostly more negative than the measured ones.", "threshold_shift_of_all_cells_V": {"mean": -0.344, "standard_error": 0.074, "cells": 125, "mean_from_the_stack_with_no_layer": -0.078}, "r2SCAN": {"vacuum_step_hafnia_less_silica_eV": -1.905, "slab_gap_eV": 2.501, "highest_filled_state_shares": {"Si": 0.0, "O": 0.94, "Hf": 0.01, "Ta": 0.04, "Mo": 0.01}, "lowest_empty_state_shares": {"Si": 0.0, "O": 0.39, "Hf": 0.04, "Ta": 0.01, "Mo": 0.56}, "threshold_shift_V": -0.187, "largest_force_left_eV_per_angstrom": 0.059, "dopants": {"Mo": {"effective_coordination_number": 4.1, "oxygen_bond_angstrom": 1.812, "share_of_its_oxygens_on_Si": 0.0, "share_of_its_oxygens_on_Hf": 0.67}, "Ta": {"effective_coordination_number": 5.04, "oxygen_bond_angstrom": 1.932, "share_of_its_oxygens_on_Si": 0.24, "share_of_its_oxygens_on_Hf": 0.41}}, "Si_O_Si_bridges": 46, "oxygens_on_one_Si": 4, "O_O_bonds": 0}, "structure_from_the_learned_potentials": {"cell_angstrom": [10.5, 10.5, 30.0], "elements": "Si O Si Si Si O O O O Si O O Si O O O O O Si O O Si O O Si Si O Si O Si O O O O Si O O Si O Si O O O Si Si O Si Si Si O Si O O O Si O O O O O O O O Si O O O O O Si O O O Hf Hf Hf Hf Hf Hf O Hf O Hf O O O O O Hf Hf O O O O Hf O O O Hf O O O O O Hf O O O O Hf Hf Hf Hf O O O O O O O O Hf O Hf O O O Hf O O O O Hf O O O O Hf O Hf O O Hf O Ta O O O O O O Ta O O Mo Ta Mo O Ta O O O O Mo Mo O O O O O O O O O", "tags": "111101100011101111100011001001100010010001111001001111000110010000110111121221211111212122211222211112121211212212112211112112211122112222221222111111111111111111111111111111", "positions_angstrom": [[9.347, 8.888, 11.582], [8.866, 10.427, 11.714], [6.616, 7.841, 11.726], [2.581, 7.785, 9.214], [8.864, 7.868, 6.174], [9.997, 2.359, 11.702], [1.995, 7.145, 10.61], [5.533, 2.681, 6.511], [7.373, 4.471, 5.871], [2.384, 2.802, 8.726], [3.071, 9.784, 12.117], [9.278, 4.086, 10.104], [5.076, 5.13, 11.534], [10.433, 10.126, 8.402], [5.033, 10.493, 10.399], [8.82, 1.334, 9.556], [9.324, 8.239, 10.065], [3.192, 1.574, 9.45], [8.051, 7.569, 9.264], [9.747, 3.645, 5.222], [7.304, 3.575, 8.315], [9.928, 2.061, 5.602], [6.029, 6.352, 12.034], [0.39, 8.928, 12.134], [4.35, 5.27, 8.631], [6.373, 3.944, 7.021], [3.145, 9.322, 9.208], [0.784, 9.171, 7.39], [3.167, 4.187, 8.512], [2.013, 5.967, 11.767], [0.936, 4.766, 11.492], [6.188, 0.344, 5.492], [8.029, 0.079, 7.338], [1.421, 7.861, 8.075], [0.129, 3.564, 10.779], [2.064, 2.247, 7.263], [4.922, 0.519, 7.845], [6.087, 2.284, 12.509], [10.311, 8.581, 6.253], [8.949, 4.845, 6.004], [3.718, 6.763, 8.71], [1.686, 6.479, 13.262], [8.147, 8.016, 12.317], [8.476, 4.59, 8.84], [4.033, 0.206, 9.167], [1.906, 10.106, 6.706], [2.13, 1.106, 6.13], [8.741, 1.427, 11.159], [5.07, 1.144, 6.345], [5.334, 5.141, 7.362], [4.651, 10.18, 11.938], [5.595, 8.928, 12.376], [5.411, 3.702, 12.176], [7.885, 5.976, 9.383], [7.746, 10.481, 5.732], [3.649, 1.097, 5.546], [9.071, 6.394, 5.498], [5.24, 4.978, 9.934], [6.822, 2.414, 13.907], [9.815, 1.931, 7.231], [0.899, 1.515, 5.131], [5.012, 1.073, 12.683], [9.45, 4.824, 7.561], [9.256, 0.728, 8.17], [8.181, 7.773, 7.658], [7.981, 8.925, 5.292], [3.518, 5.407, 11.825], [7.266, 1.997, 11.44], [8.751, 1.072, 5.015], [1.637, 9.7, 12.899], [6.748, 8.105, 10.099], [1.073, 2.984, 9.617], [10.473, 6.365, 19.381], [7.073, 9.194, 24.556], [8.699, 7.785, 19.535], [8.823, 6.61, 23.457], [5.321, 1.358, 23.455], [3.831, 5.278, 20.784], [5.321, 6.608, 23.458], [4.439, 8.989, 19.957], [6.951, 5.171, 20.8], [8.599, 8.748, 17.455], [9.129, 2.394, 19.082], [1.9, 8.894, 14.287], [1.82, 10.489, 24.926], [8.545, 3.946, 20.408], [0.076, 5.202, 22.978], [6.662, 1.414, 16.455], [0.072, 9.197, 24.557], [1.821, 6.608, 23.462], [0.069, 10.451, 22.973], [1.917, 9.081, 20.895], [2.735, 3.596, 20.192], [3.57, 10.446, 22.971], [0.072, 3.945, 24.559], [7.073, 2.471, 23.167], [1.82, 2.795, 24.982], [5.37, 6.459, 21.397], [6.895, 5.716, 17.098], [9.019, 4.12, 15.058], [8.768, 6.426, 21.318], [8.823, 8.046, 24.984], [0.39, 0.937, 19.154], [5.321, 10.487, 24.928], [7.238, 0.032, 20.858], [0.073, 7.727, 23.167], [1.742, 6.162, 21.284], [8.313, 3.57, 17.509], [8.82, 10.488, 24.932], [3.468, 0.081, 20.867], [8.823, 1.359, 23.456], [3.572, 9.194, 24.555], [0.155, 10.296, 20.876], [1.822, 8.048, 24.985], [3.383, 6.516, 19.283], [0.354, 3.241, 20.155], [7.074, 10.444, 22.971], [3.571, 7.721, 23.17], [7.056, 9.149, 19.388], [8.888, 9.133, 21.057], [5.388, 4.131, 20.314], [7.186, 10.466, 17.683], [0.072, 2.479, 23.164], [0.015, 9.986, 17.488], [0.055, 8.876, 19.211], [7.073, 7.721, 23.168], [8.819, 5.237, 24.928], [1.673, 7.495, 19.655], [8.956, 1.179, 21.21], [9.998, 6.808, 14.565], [5.322, 2.795, 24.981], [3.568, 5.194, 22.975], [10.318, 5.041, 20.882], [5.326, 0.808, 21.313], [7.07, 5.195, 22.973], [3.571, 2.472, 23.168], [5.32, 5.236, 24.931], [3.571, 3.943, 24.558], [8.824, 2.796, 24.984], [1.819, 1.36, 23.453], [1.774, 1.1, 21.409], [5.322, 8.046, 24.982], [7.072, 3.943, 24.556], [1.822, 5.238, 24.938], [1.457, 7.196, 15.013], [6.498, 4.335, 15.763], [3.69, 3.99, 15.009], [9.032, 0.781, 17.542], [9.187, 1.59, 14.966], [8.727, 9.294, 14.838], [0.184, 3.089, 17.806], [7.546, 2.804, 15.554], [5.108, 9.875, 17.429], [2.594, 8.534, 17.934], [8.906, 7.802, 15.627], [0.496, 1.602, 14.827], [4.382, 8.483, 18.235], [0.338, 8.256, 16.347], [10.07, 4.44, 16.511], [3.196, 6.64, 15.649], [1.129, 0.592, 16.258], [7.266, 1.267, 19.243], [5.464, 7.256, 17.598], [1.877, 2.586, 19.02], [3.235, 4.858, 16.36], [1.196, 5.573, 16.412], [7.227, 7.115, 15.63], [7.344, 6.232, 19.116], [2.601, 3.39, 17.591], [4.678, 4.996, 17.317], [2.987, 1.146, 19.118], [0.93, 3.328, 15.213], [1.201, 0.718, 13.276], [9.019, 6.022, 17.007]]}, "structure_after_r2SCAN": {"cell_angstrom": [10.5, 10.5, 30.0], "elements": "Si O Si Si Si O O O O Si O O Si O O O O O Si O O Si O O Si Si O Si O Si O O O O Si O O Si O Si O O O Si Si O Si Si Si O Si O O O Si O O O O O O O O Si O O O O O Si O O O Hf Hf Hf Hf Hf Hf O Hf O Hf O O O O O Hf Hf O O O O Hf O O O Hf O O O O O Hf O O O O Hf Hf Hf Hf O O O O O O O O Hf O Hf O O O Hf O O O O Hf O O O O Hf O Hf O O Hf O Ta O O O O O O Ta O O Mo Ta Mo O Ta O O O O Mo Mo O O O O O O O O O", "tags": "111101100011101111100011001001100010010001111001001111000110010000110111121221211111212122211222211112121211212212112211112112211122112222221222111111111111111111111111111111", "positions_angstrom": [[9.414, 8.865, 11.581], [8.96, 10.407, 11.699], [6.667, 7.866, 11.73], [2.588, 7.79, 9.215], [8.864, 7.868, 6.174], [10.067, 2.352, 11.694], [2.032, 7.151, 10.63], [5.533, 2.681, 6.511], [7.373, 4.471, 5.871], [2.384, 2.802, 8.726], [3.136, 9.81, 12.178], [9.287, 4.082, 10.109], [5.119, 5.139, 11.53], [10.433, 10.126, 8.402], [5.042, 10.544, 10.424], [8.804, 1.33, 9.565], [9.378, 8.198, 10.072], [3.186, 1.576, 9.459], [8.085, 7.562, 9.265], [9.747, 3.645, 5.222], [7.304, 3.575, 8.315], [9.928, 2.061, 5.602], [6.048, 6.385, 12.022], [0.455, 8.905, 12.155], [4.35, 5.27, 8.631], [6.373, 3.944, 7.021], [3.161, 9.326, 9.23], [0.784, 9.171, 7.39], [3.167, 4.187, 8.512], [2.057, 5.964, 11.777], [0.966, 4.782, 11.485], [6.188, 0.344, 5.492], [8.029, 0.079, 7.338], [1.421, 7.861, 8.075], [0.15, 3.58, 10.775], [2.064, 2.247, 7.263], [4.922, 0.519, 7.845], [6.168, 2.327, 12.622], [10.311, 8.581, 6.253], [8.949, 4.845, 6.004], [3.718, 6.763, 8.71], [1.76, 6.451, 13.296], [8.2, 8.023, 12.333], [8.48, 4.585, 8.842], [4.043, 0.218, 9.18], [1.906, 10.106, 6.706], [2.13, 1.106, 6.13], [8.809, 1.415, 11.174], [5.07, 1.144, 6.345], [5.334, 5.141, 7.362], [4.712, 10.224, 11.972], [5.665, 8.97, 12.379], [5.509, 3.728, 12.188], [7.895, 5.974, 9.392], [7.746, 10.481, 5.732], [3.649, 1.097, 5.546], [9.071, 6.394, 5.498], [5.249, 4.982, 9.932], [6.814, 2.546, 14.07], [9.815, 1.931, 7.231], [0.899, 1.515, 5.131], [5.101, 1.098, 12.749], [9.45, 4.824, 7.561], [9.256, 0.728, 8.17], [8.181, 7.773, 7.658], [7.981, 8.925, 5.292], [3.553, 5.38, 11.832], [7.376, 1.986, 11.609], [8.751, 1.072, 5.015], [1.689, 9.688, 12.931], [6.802, 8.135, 10.107], [1.069, 3.004, 9.598], [10.724, 6.409, 19.588], [7.329, 9.267, 24.779], [8.913, 7.853, 19.793], [9.079, 6.683, 23.68], [5.577, 1.431, 23.678], [4.082, 5.426, 20.997], [5.577, 6.68, 23.682], [4.663, 9.127, 20.182], [7.205, 5.222, 21.002], [8.846, 8.67, 17.661], [9.465, 2.393, 19.259], [1.935, 8.873, 14.32], [2.076, 10.562, 25.149], [8.807, 4.026, 20.508], [0.332, 5.274, 23.201], [6.937, 1.334, 16.576], [0.328, 9.27, 24.78], [2.077, 6.681, 23.685], [0.325, 10.524, 23.196], [2.155, 9.19, 21.142], [2.995, 3.823, 20.246], [3.826, 10.519, 23.194], [0.328, 4.018, 24.782], [7.329, 2.544, 23.39], [2.076, 2.868, 25.206], [5.649, 6.554, 21.614], [6.949, 5.906, 17.308], [9.138, 4.104, 15.133], [9.006, 6.484, 21.526], [9.079, 8.119, 25.207], [0.712, 0.995, 19.358], [5.577, 10.56, 25.151], [7.487, 0.122, 21.06], [0.329, 7.8, 23.39], [1.988, 6.252, 21.519], [8.718, 3.3, 17.543], [9.076, 10.56, 25.155], [3.716, 0.215, 21.089], [9.079, 1.432, 23.68], [3.828, 9.267, 24.778], [0.402, 10.388, 21.1], [2.078, 8.121, 25.209], [3.624, 6.713, 19.527], [0.644, 3.289, 20.394], [7.33, 10.517, 23.194], [3.827, 7.794, 23.393], [7.298, 9.216, 19.607], [9.11, 9.214, 21.312], [5.614, 4.229, 20.541], [7.48, 10.488, 17.879], [0.328, 2.552, 23.387], [0.374, 9.898, 17.674], [0.25, 8.928, 19.488], [7.329, 7.794, 23.391], [9.075, 5.31, 25.152], [1.887, 7.595, 19.921], [9.216, 1.258, 21.425], [10.102, 6.775, 14.732], [5.578, 2.868, 25.204], [3.824, 5.267, 23.198], [10.571, 5.088, 21.072], [5.587, 0.911, 21.538], [7.326, 5.268, 23.196], [3.827, 2.545, 23.391], [5.576, 5.309, 25.154], [3.827, 4.016, 24.782], [9.08, 2.868, 25.208], [2.075, 1.433, 23.676], [2.021, 1.199, 21.64], [5.578, 8.119, 25.205], [7.328, 4.016, 24.78], [2.078, 5.311, 25.161], [1.567, 7.164, 15.057], [6.722, 4.323, 16.203], [3.918, 4.069, 15.131], [9.36, 0.655, 17.788], [9.295, 1.544, 15.096], [8.95, 9.282, 15.013], [0.517, 3.19, 18.047], [7.702, 2.801, 15.684], [5.282, 10.074, 17.713], [2.688, 8.771, 18.211], [9.075, 7.804, 15.83], [0.6, 1.525, 14.935], [4.515, 8.692, 18.451], [0.554, 8.203, 16.494], [10.198, 4.389, 16.606], [3.304, 6.698, 15.721], [1.301, 0.545, 16.353], [7.561, 1.311, 19.41], [5.588, 7.474, 17.79], [2.15, 2.699, 19.17], [3.387, 4.915, 16.469], [1.362, 5.51, 16.479], [7.352, 7.219, 15.821], [7.527, 6.306, 19.302], [2.888, 3.408, 17.678], [4.78, 5.218, 17.475], [3.275, 1.274, 19.346], [1.027, 3.24, 15.342], [1.235, 0.694, 13.328], [9.122, 5.926, 17.14]]}, "run_times": ["melt and quench of 2 cells with the learned potential PET-MAD, 64 runs (174 atoms): 3,138 to 5,772 s each on 4 vCPUs (AMD EPYC, Intel Xeon).", "r²SCAN relaxation, 128 runs (174 atoms): 139 to 947 s each on 16 vCPUs (AMD EPYC, Intel Xeon).", "HSE06 single point, 4 runs (174 atoms): 534 to 1,585 s each on 16 vCPUs (AMD EPYC, Intel Xeon)."]}